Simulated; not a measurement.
{"material": "amorphous Be₀.₆Sr₀.₄O₁ on monolayer MoTe₂", "family": "amorphous insulators on monolayer channels", "design": {"channel": "MoTe2", "host": "Be", "guest": "Sr", "share": 0.4, "nitrogen": 0}, "what": "one periodic stack of amorphous Be₀.₆Sr₀.₄O₁ and monolayer MoTe₂, with two interfaces", "formula": "Be51Mo12Sr34H8O89Te24", "method": "A stack is periodic, with one perfect trigonal prismatic sheet of 12 formula units between the two faces of a film of the insulator. The film was melted and quenched alone by the learned potential PET-MAD, with every mass set to 25 u, and four hydrogens on each face, which extra anions balance (two H₂O in an oxide). Restraints kept it within 21 Å, the anions apart, and each hydrogen on an anion near its face. That potential, with D3's dispersion, laid the sheet on the film and set the stack's height. Then r²SCAN+rVV10 relaxed its atoms for up to about eight steps at Γ, and r²SCAN at one other k-point lined up the sheet and the film's middle by the potentials at their atoms. The insulator's edges are medians over 6 cells of the glass alone, which PET-MAD quenched and r²SCAN relaxed. They are from PBE0 with 1/ε∞ of exact exchange, in one snapshot of PET-MAD's zero-point and 300 K vibrations. The sheet is cut from the 2H crystal, as r²SCAN+rVV10 relaxes that. Its edges are the free sheet's in HSE06, each moved as spin–orbit coupling moves r²SCAN's. The code is our DFT code, but for the crystal, the spin–orbit shifts and the glass's ε∞, which are VASP's.", "check_against_measurements": {"summary": "This method failed its check, against 20 barriers for holes by photoemission on MoS₂ and WS₂ of one or more layers. A change of insulator was 1.31 eV off (root mean square), where 0.5 was allowed and predicting no change gives 1.28. The values were 1.0 eV off, and the worst, one each of TiO₂ and ZnO, 2.5 eV. Three changes of channel on silica were 0.95 eV off, against 0.57. Six conduction edges by internal photoemission were from 0.4 eV too low to 1.4 eV too high. These figures are from before hydrogen was tethered to the anions in the melt. The channel's gap, which the barrier for electrons subtracts, is unchecked, as are the density, the permittivity and the bonds.", "properties": {}}, "caveats": ["The barriers rest on the dipoles of the film's faces, which the potential and the assumed amount of hydrogen set, and the standard errors leave that out. The potential feels no long-range field, and nothing keeps a film unpolarised. So a stack's barriers are for the film's middle, between faces whose own can differ by 2 eV. An insulator that is grown on a sheet may meet it quite differently, and its screening of the sheet's gap isn't included.", "A stack has a gap if r²SCAN gives it over 0.3 eV at its one k-point. The others are averaged in, and the mean is unsound if they are the majority.", "By our own rule, a cell is partly crystallised if its cations' strongest Bragg peak is over half a perfect crystal's. Glassy ones have 0.15 to 0.4 of it, and some lie between.", "The hybrid's gaps of these glasses can miss those of real films by about 2 eV either way. Silica's is 9.9 eV against a measured 8.9 (Afanas'ev and Stesmans, 2000).", "The quick quench leaves defects in some films, such as molecules of water, or silicon with under four anions."], "this_stack": {"electron_barrier_ev": 3.331, "hole_barrier_ev": 1.504, "r2scan_gap_at_one_k_point_ev": 1.215}, "mean_of_all_stacks": {"electron_barrier_ev": 3.3, "hole_barrier_ev": 1.53, "percent_with_a_gap": 100.0}, "partly_crystallised": false, "strongest_bragg_peak_of_the_cations": 0.104, "closest_pair_across_without_hydrogen": {"atoms": "Te–O", "angstrom": 2.93}, "hydrogens_on_no_anion": 0, "oxygens_with_two_or_more_hydrogens": 0, "quench_ps": 15.0, "structure_from_learned_potential": {"lattice_angstrom": [[12.271, 0.0, 0.0], [-6.135, 10.627, 0.0], [0.0, 0.0, 25.965]], "sites_fractional": [["Mo", 0.1589, 0.6685, 0.0614], ["Te", 0.823, 0.3327, 0.9942], ["Te", 0.8276, 0.3361, 0.1306], ["Mo", 0.3282, 0.0021, 0.0598], ["Te", 0.9921, 0.6662, 0.9917], ["Te", 0.9928, 0.6706, 0.1305], ["Mo", 0.1594, 0.1716, 0.0588], ["Te", 0.8256, 0.8355, 0.9905], ["Te", 0.8259, 0.8342, 0.1299], ["Mo", 0.3259, 0.5031, 0.0592], ["Te", 0.9891, 0.168, 0.991], ["Te", 0.9931, 0.1681, 0.1287], ["Mo", 0.4922, 0.8365, 0.0611], ["Te", 0.1577, 0.5023, 0.9909], ["Te", 0.1605, 0.5013, 0.1295], ["Mo", 0.4946, 0.3358, 0.0598], ["Te", 0.1599, 0.001, 0.9916], ["Te", 0.1596, 0.0049, 0.1261], ["Mo", 0.6603, 0.6689, 0.0602], ["Te", 0.328, 0.3366, 0.99], ["Te", 0.3285, 0.3381, 0.1267], ["Mo", 0.8246, 0.0005, 0.0609], ["Te", 0.4935, 0.6713, 0.9912], ["Te", 0.4925, 0.6677, 0.1285], ["Mo", 0.6581, 0.1665, 0.0629], ["Te", 0.3253, 0.8336, 0.991], ["Te", 0.3251, 0.8362, 0.1302], ["Mo", 0.8254, 0.5027, 0.0619], ["Te", 0.4958, 0.168, 0.9921], ["Te", 0.4909, 0.1692, 0.1301], ["Mo", 0.9904, 0.8337, 0.0601], ["Te", 0.6607, 0.5023, 0.9909], ["Te", 0.6583, 0.5022, 0.1301], ["Mo", 0.9934, 0.3356, 0.0608], ["Te", 0.6579, 0.002, 0.9921], ["Te", 0.6596, 0.9999, 0.1312], ["Be", 0.1155, 0.6174, 0.6354], ["O", 0.0674, 0.053, 0.5581], ["O", 0.9381, 0.1351, 0.8552], ["O", 0.0411, 0.5334, 0.3994], ["O", 0.843, 0.4292, 0.4603], ["Sr", 0.2629, 0.1323, 0.6886], ["Sr", 0.4159, 0.6094, 0.3695], ["Be", 0.6087, 0.7575, 0.5941], ["O", 0.1672, 0.9417, 0.2501], ["O", 0.6039, 0.6581, 0.6378], ["O", 0.4698, 0.7124, 0.712], ["Sr", 0.2955, 0.2817, 0.4221], ["O", 0.7211, 0.2208, 0.3918], ["O", 0.5168, 0.4934, 0.3924], ["O", 0.723, 0.5105, 0.3506], ["Be", 0.9703, 0.166, 0.7927], ["O", 0.4221, 0.3022, 0.4981], ["Be", 0.2707, 0.7836, 0.7013], ["Be", 0.4824, 0.1006, 0.7875], ["O", 0.2784, 0.2374, 0.5865], ["O", 0.2135, 0.0482, 0.4347], ["O", 0.8283, 0.0566, 0.3799], ["Be", 0.4101, 0.9883, 0.7286], ["O", 0.9191, 0.4885, 0.5584], ["O", 0.0705, 0.6981, 0.5049], ["O", 0.4559, 0.6761, 0.5801], ["Be", 0.6203, 0.16, 0.5453], ["Sr", 0.024, 0.2583, 0.2634], ["O", 0.4579, 0.9894, 0.889], ["O", 0.9836, 0.2943, 0.7668], ["O", 0.1407, 0.8775, 0.5791], ["Sr", 0.2379, 0.5001, 0.5695], ["O", 0.1708, 0.6587, 0.5775], ["O", 0.0819, 0.4838, 0.495], ["O", 0.9037, 0.1302, 0.6801], ["Be", 0.6669, 0.9729, 0.5632], ["O", 0.7261, 0.472, 0.7535], ["Be", 0.5795, 0.6784, 0.6971], ["Be", 0.9305, 0.4643, 0.871], ["O", 0.3847, 0.9075, 0.6825], ["O", 0.7484, 0.2073, 0.7159], ["Be", 0.3517, 0.6239, 0.683], ["O", 0.645, 0.9047, 0.6147], ["O", 0.5122, 0.1463, 0.5017], ["Be", 0.7306, 0.3182, 0.4293], ["Sr", 0.7711, 0.3044, 0.799], ["Sr", 0.8801, 0.986, 0.6116], ["O", 0.4595, 0.29, 0.3524], ["O", 0.0246, 0.9277, 0.3773], ["Be", 0.1354, 0.186, 0.5788], ["Be", 0.0608, 0.6606, 0.376], ["O", 0.0691, 0.2615, 0.591], ["Sr", 0.5377, 0.5893, 0.4956], ["Be", 0.8282, 0.1915, 0.3655], ["O", 0.0112, 0.5524, 0.8285], ["Be", 0.0577, 0.5759, 0.5347], ["O", 0.4397, 0.4573, 0.5737], ["Be", 0.8674, 0.201, 0.8752], ["Be", 0.4558, 0.9815, 0.5005], ["O", 0.6773, 0.3933, 0.5285], ["O", 0.9392, 0.0001, 0.2557], ["O", 0.0659, 0.8542, 0.8612], ["O", 0.3322, 0.6532, 0.8442], ["O", 0.4433, 0.3389, 0.6635], ["O", 0.6192, 0.55, 0.8245], ["Sr", 0.7817, 0.6455, 0.6792], ["O", 0.27, 0.9701, 0.3495], ["Be", 0.9173, 0.5185, 0.6195], ["Sr", 0.8385, 0.6507, 0.5494], ["Be", 0.4295, 0.0952, 0.8777], ["Be", 0.681, 0.3659, 0.5868], ["Sr", 0.2825, 0.0711, 0.5274], ["O", 0.0946, 0.9142, 0.6832], ["O", 0.4647, 0.9678, 0.7799], ["Be", 0.3482, 0.3461, 0.5331], ["O", 0.5508, 0.1797, 0.8354], ["O", 0.2509, 0.3162, 0.8357], ["Sr", 0.4553, 0.1136, 0.4004], ["Be", 0.8565, 0.1729, 0.7294], ["Sr", 0.6872, 0.0522, 0.4558], ["Be", 0.1604, 0.9336, 0.3891], ["O", 0.1042, 0.4399, 0.3221], ["O", 0.7311, 0.883, 0.8443], ["O", 0.1657, 0.1894, 0.2307], ["O", 0.5698, 0.0048, 0.5424], ["O", 0.7066, 0.7862, 0.7235], ["O", 0.5399, 0.5345, 0.7291], ["O", 0.4715, 0.9458, 0.4432], ["O", 0.724, 0.1089, 0.8593], ["Sr", 0.2635, 0.8164, 0.8326], ["O", 0.3217, 0.4018, 0.3256], ["Be", 0.4668, 0.5717, 0.6139], ["Sr", 0.2693, 0.8378, 0.2886], ["Be", 0.4092, 0.4263, 0.7007], ["Be", 0.1784, 0.7899, 0.5481], ["Sr", 0.4064, 0.8363, 0.5992], ["O", 0.766, 0.4648, 0.6283], ["Sr", 0.9923, 0.5636, 0.7344], ["Be", 0.5832, 0.0707, 0.8607], ["O", 0.5518, 0.4991, 0.2886], ["Be", 0.0504, 0.8244, 0.6299], ["O", 0.8052, 0.4649, 0.8809], ["O", 0.2821, 0.6885, 0.3419], ["Be", 0.0346, 0.9116, 0.5559], ["O", 0.735, 0.5924, 0.4713], ["Sr", 0.8508, 0.4137, 0.3272], ["O", 0.4257, 0.1223, 0.7383], ["Be", 0.2114, 0.264, 0.7811], ["Be", 0.868, 0.994, 0.422], ["O", 0.0097, 0.6682, 0.6437], ["Be", 0.7896, 0.03, 0.8315], ["Be", 0.0788, 0.8196, 0.7254], ["O", 0.0911, 0.7743, 0.4103], ["O", 0.3474, 0.5034, 0.6591], ["Sr", 0.9656, 0.8255, 0.2931], ["O", 0.6978, 0.7698, 0.545], ["O", 0.9572, 0.2814, 0.4007], ["O", 0.7422, 0.7347, 0.317], ["Sr", 0.1213, 0.09, 0.8672], ["O", 0.3638, 0.6103, 0.4605], ["Sr", 0.9908, 0.2386, 0.5019], ["O", 0.7735, 0.2367, 0.5252], ["Sr", 0.6253, 0.9413, 0.7099], ["Be", 0.0701, 0.4162, 0.3855], ["O", 0.0098, 0.8734, 0.4874], ["Be", 0.589, 0.4149, 0.385], ["Sr", 0.8222, 0.7321, 0.406], ["O", 0.9477, 0.744, 0.7502], ["Be", 0.7186, 0.4643, 0.4722], ["Sr", 0.7618, 0.9627, 0.298], ["Sr", 0.8412, 0.2545, 0.6222], ["O", 0.7891, 0.0115, 0.5315], ["Be", 0.6765, 0.5893, 0.319], ["Sr", 0.8583, 0.6577, 0.8325], ["Sr", 0.2801, 0.747, 0.4454], ["O", 0.2523, 0.374, 0.4992], ["Be", 0.5413, 0.2885, 0.4956], ["O", 0.8281, 0.1991, 0.3041], ["Be", 0.0631, 0.9952, 0.4376], ["Be", 0.8161, 0.3805, 0.5209], ["Be", 0.1513, 0.5841, 0.3271], ["O", 0.6231, 0.2258, 0.6], ["O", 0.2819, 0.3251, 0.7318], ["O", 0.6201, 0.3482, 0.4355], ["O", 0.9295, 0.3416, 0.8817], ["Sr", 0.5453, 0.6931, 0.7996], ["O", 0.0069, 0.4678, 0.6485], ["Be", 0.9973, 0.1746, 0.3883], ["Be", 0.9903, 0.4851, 0.4541], ["O", 0.0568, 0.6468, 0.3161], ["O", 0.8215, 0.0604, 0.7725], ["O", 0.766, 0.8775, 0.4487], ["Be", 0.4512, 0.4116, 0.3355], ["O", 0.0054, 0.0921, 0.4382], ["Be", 0.6269, 0.5128, 0.7685], ["Be", 0.7604, 0.8797, 0.5083], ["O", 0.199, 0.4246, 0.405], ["O", 0.9304, 0.8256, 0.604], ["Be", 0.2528, 0.4761, 0.4599], ["Sr", 0.1085, 0.3328, 0.684], ["Sr", 0.2378, 0.1412, 0.309], ["O", 0.2397, 0.6556, 0.675], ["O", 0.0997, 0.218, 0.3459], ["O", 0.3181, 0.8847, 0.5229], ["Sr", 0.9188, 0.9358, 0.7391], ["O", 0.0832, 0.1348, 0.7766], ["Be", 0.3952, 0.3476, 0.6121], ["Sr", 0.1352, 0.4319, 0.8385], ["Be", 0.1917, 0.3678, 0.3465], ["Sr", 0.6089, 0.294, 0.689], ["O", 0.332, 0.1312, 0.8813], ["O", 0.181, 0.7843, 0.7427], ["Sr", 0.4531, 0.3486, 0.8572], ["Be", 0.0556, 0.7844, 0.4679], ["H", 0.0171, 0.0475, 0.2362], ["H", 0.164, 0.9713, 0.2161], ["H", 0.5161, 0.5286, 0.2634], ["H", 0.2284, 0.2331, 0.2049], ["H", 0.3599, 0.666, 0.8795], ["H", 0.7309, 0.8718, 0.881], ["H", 0.0723, 0.8479, 0.898], ["H", 0.7527, 0.4108, 0.9079]]}, "structure_after_r2scan": {"lattice_angstrom": [[12.271, 0.0, 0.0], [-6.135, 10.627, 0.0], [0.0, 0.0, 25.965]], "sites_fractional": [["Mo", 0.1516, 0.6979, 0.0652], ["Te", 0.8164, 0.3612, 0.9977], ["Te", 0.8202, 0.3645, 0.1351], ["Mo", 0.3203, 0.0326, 0.0636], ["Te", 0.9847, 0.6958, 0.9956], ["Te", 0.9852, 0.6989, 0.1345], ["Mo", 0.1544, 0.2021, 0.0626], ["Te", 0.8192, 0.8657, 0.9947], ["Te", 0.8181, 0.8615, 0.1339], ["Mo", 0.3205, 0.534, 0.0628], ["Te", 0.9834, 0.198, 0.9951], ["Te", 0.9892, 0.1979, 0.1328], ["Mo", 0.4858, 0.8652, 0.0643], ["Te", 0.1507, 0.5319, 0.9949], ["Te", 0.1543, 0.5316, 0.1337], ["Mo", 0.4873, 0.366, 0.0644], ["Te", 0.1522, 0.0308, 0.9952], ["Te", 0.1521, 0.0365, 0.1311], ["Mo", 0.6522, 0.6978, 0.0635], ["Te", 0.3228, 0.3677, 0.9935], ["Te", 0.3207, 0.3684, 0.1315], ["Mo", 0.8197, 0.0301, 0.0655], ["Te", 0.4871, 0.7013, 0.9939], ["Te", 0.4859, 0.6977, 0.133], ["Mo", 0.6513, 0.1957, 0.0668], ["Te", 0.3182, 0.8641, 0.9947], ["Te", 0.3192, 0.8663, 0.1334], ["Mo", 0.8187, 0.5308, 0.0655], ["Te", 0.4895, 0.1994, 0.996], ["Te", 0.4833, 0.1983, 0.1347], ["Mo", 0.9842, 0.8634, 0.064], ["Te", 0.654, 0.5309, 0.9949], ["Te", 0.6522, 0.5325, 0.1341], ["Mo", 0.9862, 0.3649, 0.0649], ["Te", 0.6535, 0.0318, 0.9961], ["Te", 0.6526, 0.0286, 0.1351], ["Be", 0.1171, 0.6121, 0.634], ["O", 0.069, 0.0461, 0.5564], ["O", 0.9488, 0.1402, 0.8561], ["O", 0.0466, 0.5261, 0.3979], ["O", 0.8447, 0.4241, 0.4588], ["Sr", 0.2705, 0.1241, 0.6841], ["Sr", 0.4188, 0.6026, 0.3624], ["Be", 0.6094, 0.7549, 0.5949], ["O", 0.1358, 0.9171, 0.2486], ["O", 0.6026, 0.6546, 0.6385], ["O", 0.4681, 0.7054, 0.7135], ["Sr", 0.2956, 0.2706, 0.4192], ["O", 0.724, 0.2152, 0.3907], ["O", 0.5399, 0.5023, 0.3783], ["O", 0.7326, 0.5034, 0.3484], ["Be", 0.974, 0.1645, 0.7928], ["O", 0.4227, 0.2951, 0.495], ["Be", 0.2731, 0.7772, 0.7012], ["Be", 0.4724, 0.0889, 0.7938], ["O", 0.2822, 0.232, 0.5839], ["O", 0.2167, 0.0396, 0.4302], ["O", 0.8306, 0.0507, 0.3808], ["Be", 0.4013, 0.977, 0.7345], ["O", 0.9198, 0.482, 0.5572], ["O", 0.0713, 0.6914, 0.5032], ["O", 0.4568, 0.6716, 0.5787], ["Be", 0.6206, 0.1533, 0.5444], ["Sr", 0.0171, 0.2353, 0.2638], ["O", 0.4959, 0.0256, 0.9102], ["O", 0.987, 0.2925, 0.7663], ["O", 0.1436, 0.8724, 0.5778], ["Sr", 0.2359, 0.4917, 0.5681], ["O", 0.1722, 0.6531, 0.5761], ["O", 0.0827, 0.4774, 0.4941], ["O", 0.9022, 0.1204, 0.6807], ["Be", 0.6684, 0.9686, 0.5631], ["O", 0.7264, 0.4658, 0.7538], ["Be", 0.5788, 0.6724, 0.6983], ["Be", 0.9436, 0.4691, 0.8698], ["O", 0.3906, 0.904, 0.6864], ["O", 0.7496, 0.2011, 0.7159], ["Be", 0.3526, 0.6177, 0.6825], ["O", 0.6451, 0.9011, 0.6151], ["O", 0.5126, 0.1385, 0.5001], ["Be", 0.7336, 0.3155, 0.4265], ["Sr", 0.7732, 0.2981, 0.7987], ["Sr", 0.882, 0.9785, 0.6108], ["O", 0.4601, 0.2822, 0.3506], ["O", 0.0252, 0.915, 0.3738], ["Be", 0.1381, 0.1793, 0.5774], ["Be", 0.0647, 0.6507, 0.3737], ["O", 0.0709, 0.2543, 0.5902], ["Sr", 0.5406, 0.5962, 0.4969], ["Be", 0.8295, 0.1839, 0.3649], ["O", 0.0257, 0.5592, 0.8278], ["Be", 0.0584, 0.5693, 0.5332], ["O", 0.4424, 0.4536, 0.5718], ["Be", 0.8849, 0.2114, 0.878], ["Be", 0.457, 0.975, 0.499], ["O", 0.677, 0.3845, 0.5273], ["O", 0.9227, 0.9829, 0.2576], ["O", 0.0613, 0.8493, 0.8616], ["O", 0.3318, 0.6469, 0.8467], ["O", 0.4482, 0.3345, 0.6611], ["O", 0.6227, 0.5498, 0.8237], ["Sr", 0.7813, 0.6408, 0.6767], ["O", 0.273, 0.963, 0.3446], ["Be", 0.9183, 0.5106, 0.6182], ["Sr", 0.8417, 0.6416, 0.5476], ["Be", 0.4394, 0.0988, 0.8854], ["Be", 0.6803, 0.3575, 0.586], ["Sr", 0.2809, 0.0635, 0.5237], ["O", 0.0941, 0.9091, 0.681], ["O", 0.4324, 0.9495, 0.7897], ["Be", 0.3519, 0.3421, 0.5303], ["O", 0.5544, 0.1751, 0.8385], ["O", 0.2564, 0.3097, 0.8331], ["Sr", 0.4572, 0.1048, 0.3966], ["Be", 0.8577, 0.1676, 0.7294], ["Sr", 0.6889, 0.0484, 0.4559], ["Be", 0.1631, 0.9225, 0.3849], ["O", 0.103, 0.4289, 0.3185], ["O", 0.7281, 0.8882, 0.848], ["O", 0.1882, 0.2075, 0.2228], ["O", 0.5702, 0.9978, 0.5413], ["O", 0.7064, 0.7813, 0.7245], ["O", 0.5397, 0.5272, 0.7286], ["O", 0.4732, 0.9389, 0.4415], ["O", 0.7406, 0.1232, 0.8642], ["Sr", 0.2301, 0.7855, 0.8302], ["O", 0.3229, 0.3897, 0.3192], ["Be", 0.4671, 0.5668, 0.6131], ["Sr", 0.2583, 0.8262, 0.2831], ["Be", 0.4116, 0.4192, 0.6989], ["Be", 0.1794, 0.7831, 0.5467], ["Sr", 0.407, 0.8327, 0.5994], ["O", 0.7672, 0.4572, 0.6275], ["Sr", 0.9886, 0.555, 0.732], ["Be", 0.6047, 0.0929, 0.8726], ["O", 0.5571, 0.4845, 0.2813], ["Be", 0.0514, 0.8175, 0.6281], ["O", 0.8141, 0.4636, 0.878], ["O", 0.2889, 0.6783, 0.3281], ["Be", 0.0362, 0.9048, 0.5546], ["O", 0.7273, 0.5833, 0.472], ["Sr", 0.8554, 0.4054, 0.3234], ["O", 0.4281, 0.1179, 0.7418], ["Be", 0.2133, 0.2558, 0.7786], ["Be", 0.8712, 0.9886, 0.4225], ["O", 0.0113, 0.6622, 0.6426], ["Be", 0.7959, 0.0353, 0.8346], ["Be", 0.0755, 0.8119, 0.7225], ["O", 0.1005, 0.7677, 0.4076], ["O", 0.3483, 0.4976, 0.658], ["Sr", 0.9405, 0.7904, 0.295], ["O", 0.7015, 0.7697, 0.5467], ["O", 0.9623, 0.2756, 0.399], ["O", 0.7207, 0.7237, 0.3233], ["Sr", 0.1264, 0.0868, 0.8657], ["O", 0.3708, 0.6055, 0.4542], ["Sr", 0.993, 0.2317, 0.5005], ["O", 0.7746, 0.2306, 0.5244], ["Sr", 0.628, 0.9374, 0.7083], ["Be", 0.0745, 0.4098, 0.3824], ["O", 0.0146, 0.8674, 0.4839], ["Be", 0.5952, 0.4061, 0.38], ["Sr", 0.8202, 0.7243, 0.408], ["O", 0.9456, 0.7382, 0.7483], ["Be", 0.7136, 0.4562, 0.4712], ["Sr", 0.7479, 0.9387, 0.3042], ["Sr", 0.842, 0.2462, 0.621], ["O", 0.7925, 0.01, 0.532], ["Be", 0.6541, 0.5723, 0.3284], ["Sr", 0.8556, 0.653, 0.8303], ["Sr", 0.2836, 0.7396, 0.4456], ["O", 0.2565, 0.3708, 0.4964], ["Be", 0.5409, 0.2796, 0.4934], ["O", 0.826, 0.1876, 0.3037], ["Be", 0.0656, 0.985, 0.4339], ["Be", 0.8171, 0.374, 0.5192], ["Be", 0.1544, 0.5744, 0.3193], ["O", 0.6223, 0.2172, 0.5995], ["O", 0.2843, 0.3136, 0.7291], ["O", 0.6206, 0.3423, 0.4332], ["O", 0.9498, 0.3524, 0.8854], ["Sr", 0.5465, 0.6922, 0.8014], ["O", 0.0086, 0.461, 0.6473], ["Be", 0.0002, 0.1676, 0.387], ["Be", 0.992, 0.4771, 0.4523], ["O", 0.0573, 0.6356, 0.3137], ["O", 0.8239, 0.0602, 0.775], ["O", 0.77, 0.8733, 0.45], ["Be", 0.4529, 0.3989, 0.3271], ["O", 0.0111, 0.085, 0.4362], ["Be", 0.6293, 0.511, 0.7675], ["Be", 0.7645, 0.8784, 0.5093], ["O", 0.2058, 0.4183, 0.4004], ["O", 0.9315, 0.8174, 0.6016], ["Be", 0.2609, 0.4705, 0.4553], ["Sr", 0.1104, 0.3253, 0.6829], ["Sr", 0.2263, 0.1216, 0.3063], ["O", 0.2424, 0.6512, 0.6734], ["O", 0.1019, 0.2079, 0.3442], ["O", 0.319, 0.8775, 0.5214], ["Sr", 0.9195, 0.9333, 0.7387], ["O", 0.0828, 0.1301, 0.7759], ["Be", 0.3996, 0.3428, 0.6095], ["Sr", 0.1446, 0.4282, 0.8364], ["Be", 0.1953, 0.3587, 0.3423], ["Sr", 0.6099, 0.2866, 0.6889], ["O", 0.3363, 0.1279, 0.8848], ["O", 0.1761, 0.7747, 0.7397], ["Sr", 0.4583, 0.3378, 0.847], ["Be", 0.0619, 0.7791, 0.465], ["H", 0.9928, 0.0076, 0.2348], ["H", 0.1409, 0.955, 0.2155], ["H", 0.5234, 0.5212, 0.2581], ["H", 0.2607, 0.2832, 0.2346], ["H", 0.3584, 0.664, 0.8822], ["H", 0.7213, 0.8763, 0.8848], ["H", 0.0635, 0.8411, 0.8986], ["H", 0.764, 0.4095, 0.9056]]}, "definitions": "The barrier for holes is the channel's valence edge less the insulator's, and that for electrons is the insulator's conduction edge less the channel's. By our own rule, the glass's valence edge passes over one filled level for every 20 anions, which in oxides usually puts it 0.2 to 0.7 eV under the highest, and with nitrogen can put it further. Its conduction edge passes over up to as many empty levels that are spread over fewer than ten atoms.", "run_times": ["r²SCAN and HSE06 on the channel in our DFT code, 2 runs (3 to 12 atoms): 17 to 235 s each on 16 vCPUs (AMD EPYC, Intel Xeon).", "melt, quench and vibrations of the glass with PET-MAD, 6 runs (126 atoms): 2,627 to 2,854 s each on 4 vCPUs (AMD EPYC).", "r²SCAN relaxation of the glass in our DFT code, 6 runs (126 atoms): 88 to 241 s each on 16 vCPUs (AMD EPYC).", "levels of the glass in our DFT code, once with HSE06 and twice with dielectric-dependent PBE0, 6 runs (126 atoms): 231 to 379 s each on 16 vCPUs (AMD EPYC).", "melt and quench of the film with PET-MAD, 16 runs (182 atoms): 2,975 to 3,681 s each on 4 vCPUs (AMD EPYC).", "relaxation of the sheet on the film with PET-MAD and D3, 16 runs (218 atoms): 754 to 1,053 s each on 4 vCPUs (AMD EPYC).", "r²SCAN+rVV10 relaxation of the stack in our DFT code, 16 runs (218 atoms): 121 to 629 s each on 16 vCPUs (AMD EPYC, Intel Xeon)."]}